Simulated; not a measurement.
{"property": "binding of a point defect to a dislocation", "host": "GaAs", "host_structure": "zinc-blende", "dislocation": "90° Shockley partial", "burgers_vector": "1/6⟨112⟩, 2.31 Å long", "line": "⟨110⟩", "glide_plane": "{111}", "core": "As core", "form": "glide set, with the double-period reconstruction", "defect": "Sb in place of As", "series": ["Substitutes for As, and its vacancy, at the 90° Shockley partial (As core; double period) in GaAs, by defect", "Sb in place of As at the dislocations of GaAs, by dislocation"], "definition": "The defect's energy in the perfect crystal less that at its best place found at the core, each over the same cell without it, so that a positive value means attraction. The defect is defined by the atoms added and removed, and may take any shape. The main value has the Fermi level at the middle of each method's own gap, and on each side the charge that HSE06 makes stable there, among those found. The cores' own bands keep their filling.", "cell": "A periodic cell of 576 atoms, 16.0 Å long along the line, has two straight dislocations of opposite sign, joined by a ribbon of intrinsic stacking fault. Each lies 20 Å from the nearest other, and the cell was strained to cancel its mean stress, except along the line. The two cores are chemically unlike, and can carry opposite charges, which shifts each one's electrostatic potential. One dislocation takes the defect.", "method": "Plane-wave PAW DFT in our DFT code, at 0 K, with no vibrations or spin–orbit coupling. Every run has a cutoff of 330 eV (the middle of its fade, and below the program's default for many elements), with our DFT code's larger frozen core for As, and Gaussian smearing of 0.01 eV. r²SCAN relaxed the structures, at its own lattice. The values in HSE06 and a dielectric-dependent r²SCAN hybrid (8.6% exact exchange, which is 1/ε∞ in r²SCAN) are single points on those. Each supercell's energy follows our DFT code's search for lower electronic states, magnetic ones included. The reference is a perfect supercell of 576 atoms with the same length along the line. Forces are under 0.02 eV/Å, at the k-point (¼, ¼, ¼). Charged cells have Kumagai and Oba's correction, with r²SCAN's static permittivity (a mean of 13.7), and the two cells are aligned by the potential at the atoms farthest from the cores. A charge counts only where our own test finds its carriers bound to the defect, and not spread through the cell or along a core. A carrier that only a hybrid's own relaxation would trap is missed.", "search": "At the core the learned potential PET-MAD made 64 relaxations, from unlike sites and from random leaps. At each charge of the main search another learned potential relaxed 44 starts. DFT relaxed 28 structures: the lowest of those and some sites picked for their strain or bonding, and at other charges its own lowest and some with a bond opened. The perfect crystal was searched likewise, with 3 in DFT.", "known_errors": "This kind of calculation missed its small check against measurements. In Si, r²SCAN binds neutral O 44% and neutral B 90% more strongly than measured, and neutral Au 53% more weakly, though measurements average over sites. A weaker check of sites, mostly against images of nitride alloys, passed with 9 of 10: in eight cases in GaN, AlN and diamond (four from one experiment) r²SCAN puts the solute on the observed side of the core, as its size alone would, and in GaN it picks the dislocation that gathers more Al, but not the one that gathers more Mg. Binding energies in other hosts, and the charge levels, are unchecked. In 15 repeats, a cell with 1.8 times the atoms changed r²SCAN's binding by 0.025 eV (3%) on average, and by up to 0.08 eV (20%) for a charged dopant in GaAs. In 5, a longer line changed it by 0.016 eV (1%) on average. In 29 random cases, two searches from different seeds, one twice as wide and neither with exchanges of atoms, gave main values within 0.05 eV in 25. For a vacancy and an interstitial in SiC they differed by 0.6 and 0.7 eV (19 and 66%). In 6 cases the energy at some charge differed by over 0.1 eV, so the other charges and the levels are less sure. On 67 bindings in 14 semiconductors, r²SCAN in VASP differed by 0.024 eV (2%) on average, and at most by 0.18 eV (43%), for Cu in InP. That leaves out five in which VASP ended in another spin state, and those in which it gave no value. In 58 tests of r²SCAN, PBEsol and RPBE on small cells, these settings gave forces within 0.5% of those at 600 eV with the default cores.", "charge": {"at_the_core": 0, "in_the_perfect_crystal": 0}, "binding_energy_eV": {"r²SCAN": 0.35, "HSE06": 0.35, "dielectric-dependent r²SCAN hybrid": 0.35}, "agreement": "All find attraction. They span 0.00 eV, or 0% of their mean size.", "second_code": {"about": "r²SCAN single points on the same structures and k-points, in VASP at 520 eV with its own PAW files and from the same starting moments, with the charge 0 on both sides.", "binding_eV": {"VASP": 0.36, "our DFT code": 0.35}}, "by_charge": {"+2": {"r²SCAN at the core": "leaves holes in a band", "r²SCAN in the perfect crystal": "leaves holes in a band"}, "0": {"r²SCAN at the core": "3 Ga + 1 As at 2.58–2.67 Å, 0.0 μB", "r²SCAN in the perfect crystal": "4 Ga at 2.59 Å, 0.0 μB", "binding_eV": {"r²SCAN": 0.35, "HSE06": 0.35}}, "−1": {"r²SCAN at the core": "3 Ga + 1 As at 2.59–2.68 Å, 1.0 μB, but not stable while the clean core is neutral, so the core itself may hold these carriers", "r²SCAN in the perfect crystal": "not calculated"}, "−2": {"r²SCAN at the core": "4 Ga at 2.60–2.63 Å, 0.0 μB, but not stable while the clean core is neutral, so the core itself may hold these carriers", "r²SCAN in the perfect crystal": "leaves electrons in a band"}, "−3": {"r²SCAN at the core": "4 Ga at 2.60–2.63 Å, 1.0 μB, but not stable while the clean core is neutral, so the core itself may hold these carriers", "r²SCAN in the perfect crystal": "not calculated"}}, "charge_levels": {"about": "Transitions between the charges that count, in eV above the perfect crystal's valence edge, so with no shallow, hydrogen-like ones. HSE06 has only the charges that r²SCAN makes stable in or near its gap, at the core or in the crystal. The core's are given only within the window in which the clean core stays neutral, as judged by the clean array's bands and by opening a bond to trap two carriers. Here it's narrowed by a deeper trap, which separate runs found by relaxing a guest's charged form without the guest.", "r²SCAN": {"crystal's_gap": 0.96, "in_the_perfect_crystal": "none found", "window": [0.2, 0.51], "at_the_core": "none found", "binding_eV_with_the_Fermi_level_at_the_window's_ends": [0.35, 0.35]}, "HSE06": {"crystal's_gap": 1.36, "in_the_perfect_crystal": "none found", "window": [0.25, 0.78], "at_the_core": "none found", "binding_eV_with_the_Fermi_level_at_the_window's_ends": [0.35, 0.35]}}, "by_place": {"about": "r²SCAN's binding at each unlike place that it relaxed, with the charge 0 there and in the perfect crystal.", "columns": ["x from the core's middle (Å)", "y", "the clean site's volume (% over the crystal's)", "nearest atoms", "binding (eV)"], "rows": [[-0.4, -0.5, 2.9, "3 Ga + 1 As at 2.58–2.67 Å", 0.35], [0.8, -0.5, 1.9, "3 Ga + 1 As at 2.58–2.66 Å", 0.31], [3.1, -0.5, 5.3, "3 Ga + 1 As at 2.59–2.68 Å", 0.29], [0.3, 2.9, 6.9, "4 Ga at 2.62–2.67 Å", 0.27], [-9.1, 9.5, 0.2, "4 Ga at 2.59 Å", 0.01, "between the dislocations"], [3.8, 2.9, 3.7, "4 Ga at 2.59–2.65 Å", -0.26], [-2.1, -3.9, -6.0, "4 Ga at 2.53–2.56 Å", -0.32]]}, "structures_in_r²SCAN": {"about": "Of the main states. Atoms are given in Å from the guest, with z along the line, and at the core y normal to {111}. The crystal's nearest neighbours are 2.45 Å apart. A Löwdin charge depends on its basis, and suits only a comparison of the two places.", "clean_core": {"period_ang": 8.02, "in_8.02_ang_of_line": {"rings_of_3_4_5_or_7_atoms": {"5": 4, "7": 8}, "atoms_without_their_four_usual_neighbours": {"As bonded to 1 As and 3 Ga": 4}}, "shortest_and_longest_bonds_ang": {"Ga–As": [2.39, 2.58], "As–As": [2.51, 2.51]}, "least_and_greatest_bond_angle_deg": [94, 133]}, "at_the_core": {"ang_from_the_core's_middle": 0.7, "side": "the extra half-plane's (compressed)", "clean_site's_Voronoi_volume_percent_over_the_crystal's": 2.9, "clean_site's_neighbours": {"As": 1, "Ga": 3}, "electron's_potential_energy_at_the_clean_site_over_the_far_atoms'_eV": -0.81, "nearest_atoms": "3 Ga + 1 As at 2.58–2.67 Å", "ang_off_its_site": 0.05, "host_atoms_that_moved_over_0.3_bonds": 0, "Lowdin_charge_e": 0.34, "moment_added_to_the_cell_muB": 0.0, "atoms": ["Sb 0.00 0.00 0.00", "Ga 1.44 1.14 1.82", "Ga 0.50 -2.54 -0.56", "As -2.45 -0.01 1.03", "Ga -0.17 1.08 -2.43", "As -2.42 0.15 -2.83", "As 3.61 0.15 1.19", "Ga -3.58 1.03 -0.87", "As -1.75 -3.32 -0.77", "As 0.74 3.49 1.40", "Ga -2.79 -2.42 1.22", "As 1.69 -3.27 1.40", "As 1.27 -0.01 4.01", "Ga 0.69 -2.40 3.45", "As 1.23 -0.01 -4.08", "Ga -0.62 4.23 -0.64", "As 0.51 3.44 -2.66"]}, "in_the_perfect_crystal": {"nearest_atoms": "4 Ga at 2.59 Å", "ang_off_its_site": 0.0, "host_atoms_that_moved_over_0.3_bonds": 0, "Lowdin_charge_e": 0.22, "moment_added_to_the_cell_muB": 0.0, "relaxation_volume_from_the_cell's_pressure_ang3": 11.3, "atoms": ["Sb 0.00 0.00 0.00", "Ga -1.22 0.86 -2.11", "Ga -1.22 0.86 2.11", "Ga 0.00 -2.59 0.00", "Ga 2.44 0.86 0.00", "As 0.00 0.00 -4.04", "As 0.00 0.00 4.04", "As 3.51 0.00 -2.02", "As 1.17 -3.31 -2.02", "As 3.51 0.00 2.02", "As 1.17 -3.31 2.02", "As 2.34 3.31 0.00", "As -2.34 -3.31 0.00", "As -3.51 0.00 -2.02", "As -1.17 3.31 -2.02", "As -1.17 3.31 2.03", "As -3.51 0.00 2.03"]}}, "run_times": ["r²SCAN relaxation of the host alone in the dipole's cell, with a search for lower electronic states, in our DFT code (576 atoms): 49 s on one H100.", "a search of a defect's sites and shapes, with the learned potential PET-MAD, 2 runs (576 atoms): 132 to 190 s each on 16 vCPUs (AMD EPYC).", "r²SCAN relaxation of the defect in the dipole's cell, with a search for lower electronic states, in our DFT code, 28 runs (576 atoms): 47 to 136 s each on one H100.", "relaxations with a learned potential, and not DFT, 8 runs (576 atoms): 4 to 10 s each on one shared H100.", "r²SCAN relaxation of the host after the guest has left, in the dipole's cell, with a search for lower electronic states, in our DFT code, 2 runs (576 atoms): 66 to 71 s each on one H100.", "HSE06 single point of the defect in the dipole's cell, with a search for lower electronic states, in our DFT code, 4 runs (576 atoms): 103 to 1,104 s each on one H100.", "HSE06 single point of the host alone in the dipole's cell, with a search for lower electronic states, in our DFT code (576 atoms): 87 s on one H200.", "r²SCAN relaxation of carriers that the clean core traps, in the dipole's cell, with a search for lower electronic states, in our DFT code, 2 runs (576 atoms): 57 to 72 s each on one H200.", "HSE06 single point of carriers that the clean core traps, in the dipole's cell, with a search for lower electronic states, in our DFT code (576 atoms): 92 s on one H200.", "dielectric-dependent r²SCAN hybrid single point of the defect in the dipole's cell, with a search for lower electronic states, in our DFT code (576 atoms): 131 s on one H100.", "dielectric-dependent r²SCAN hybrid single point of the host alone in the dipole's cell, with a search for lower electronic states, in our DFT code (576 atoms): 120 s on one H200.", "r²SCAN relaxation of the host alone in the perfect supercell, with a search for lower electronic states, in our DFT code (576 atoms): 41 s on one H100.", "r²SCAN relaxation of the defect in the perfect supercell, with a search for lower electronic states, in our DFT code, 3 runs (576 atoms): 44 to 60 s each on one H100.", "HSE06 single point of the defect in the perfect supercell, with a search for lower electronic states, in our DFT code (576 atoms): 100 s on one H100.", "HSE06 single point of the host alone in the perfect supercell, with a search for lower electronic states, in our DFT code (576 atoms): 87 s on one H200.", "dielectric-dependent r²SCAN hybrid single point of the defect in the perfect supercell, with a search for lower electronic states, in our DFT code (576 atoms): 124 s on one H100.", "dielectric-dependent r²SCAN hybrid single point of the host alone in the perfect supercell, with a search for lower electronic states, in our DFT code (576 atoms): 114 s on one H200."]}